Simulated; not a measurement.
{"formula": "KCO2N3", "space_group": "P2_1/c", "property": "lattice thermal conductivity", "of": {"temperature_K": 300}, "method": {"name": "the phonons' Boltzmann equation with three-phonon, four-phonon and isotope scattering, and wave-like tunnelling between branches, on forces from r²SCAN", "program": "The DFT code, phono3py 4.13 and FourPhonon 1.3, with our own scripts for the force constants", "known_error": "In our tests near 300 K, some in PBEsol, crystals that were too anharmonic for this method or had imaginary modes came out at 0.3 to 4 times the measured value."}, "notes": ["The crystal is taken as perfectly ordered, and any mixing of its elements on one kind of site, as in a solid solution, would usually lower the conductivity, and greatly if their masses differ widely.", "An element's sites are numbered in the order in which the structure lists them.", "Wavevectors q are in the reciprocal axes of the conventional cell.", "The remaining notes are on the crystal's structure and ground state.", "The gap in r²SCAN is typically 20 to 30% too narrow, by our tests."], "caution": "Some of these results are doubtful; see the notes after them.", "structure": {"cell": {"a": 6.862, "b": 7.439, "c": 8.533, "beta": 108.72}, "sites": [["K", "4e", 0.1488, 0.1026, 0.3563], ["C", "4e", 0.4353, 0.0607, 0.7923], ["O", "4e", 0.1099, 0.7212, 0.4745], ["O", "4e", 0.4226, 0.6969, 0.0013], ["N", "4e", 0.2586, 0.045, 0.7265], ["N", "4e", 0.2985, 0.7014, 0.5361], ["N", "4e", 0.3635, 0.5647, 0.6429]], "relaxed_in": "r²SCAN", "starting_structure": "a calculated one from the Materials Project"}, "values": {"conductivity_W_per_m_K": null}, "ground_state": {"method": "r²SCAN", "program": "dft", "energy_above_hull_meV_per_atom": 666, "magnetic_order": "none"}, "notes_on_the_results": {"notes": ["The conductivity isn't settled, since the calculation gives its phonons a mean width of 26.3% of their frequencies, counting none as over 100%, which is too wide for the method, whose limit is 8%. That width may be the method's error, since the crystal has stiff bonds, with phonons up to 2249 cm⁻¹, and where such bonds swing, as in a molecular ion, this method can overstate four-phonon scattering. Without four-phonon scattering, whose calculated rates are unsure once they are so high, the mean width would be 6.4%. The fitted force constants give no imaginary phonon.", "The solution itself came to 0.65 W/(m K), as a mean over directions. That and the figures below may be far off, and count as no values. In our tests, crystals that were too anharmonic mostly came out at 0.4 to 0.9 times their measured conductivities, but CuI at 4 times. The force constants were fitted to the forces in 70 randomly displaced supercells, with Born charges found by perturbation theory with r²SCAN.", "By direction, the solution came to 0.97 W/(m K) along a, 0.46 along b and 0.43 along c, and its principal values are 0.43, 0.46 and 1.08. The lowest lies 5° from c.", "The heat capacity is 1.80 MJ/(m³ K). In displacements as large as classical thermal motion's, the cubic forces are 15% of the harmonic ones. The strongest bonds set that figure, which says little of a loosely held atom. Over all the modes, most of which carry little heat, the phonons' widths are on average 26.3% of their frequencies, and would be 6.4% without four-phonon scattering. Four-phonon collisions make 42% of the scattering of those that carry the heat.", "Half of the heat is carried by phonons below 33 cm⁻¹, and nine tenths below 94, in a spectrum that reaches 2249 and whose widest gap runs from 1506 to 2225. Half is carried by free paths of over 3.2 nm, in modes that hold 0.64% of the heat capacity. Half is carried by phonons that are faster than 2.1 km/s, and half by those that live longer than 1.2 ps. These medians follow whichever modes still carry the heat, so more scattering can raise them. Those figures are of the mean over directions. In the worst one, half of the heat is carried by modes that hold 0.32% of the heat capacity, and the carriers' velocities have a median component that way of 1.7 km/s, and their lifetimes a median of 1.2 ps. In the best, those are 0.55%, 1.5 km/s and 1.0 ps.", "By frequency, in steps of 20 cm⁻¹ from zero, the shares of the heat are 21, 40, 19, 6, 5 and 4%, with 5% above 120. By branch, counted from the lowest at each wavevector, the first 6 carry 28, 28, 22, 2, 2 and 1%, and the other 78 together 17%.", "These are the 8 modes with the largest shares of the heat on this mesh of 175 wavevectors, each with its number of equivalent wavevectors, its frequency, speed and lifetime, and their joint share: branch 3 at q = (0, 0, 1/5), ×2, 31 cm⁻¹, 3.8 km/s, 2.0 ps, 3.9%; branch 3 at q = (0, 1/5, 0), ×2, 24 cm⁻¹, 2.6 km/s, 3.6 ps, 3.8%; branch 2 at q = (0, 0, 1/5), ×2, 19 cm⁻¹, 2.4 km/s, 4.9 ps, 3.8%; branch 2 at q = (1/7, 0, 0), ×2, 16 cm⁻¹, 2.4 km/s, 5.5 ps, 3.5%; branch 2 at q = (0, 1/5, 0), ×2, 22 cm⁻¹, 2.3 km/s, 3.7 ps, 3.2%; branch 2 at q = (1/7, 0, −1/5), ×2, 19 cm⁻¹, 2.1 km/s, 4.8 ps, 2.8%; branch 3 at q = (1/7, 1/5, −1/5), ×4, 44 cm⁻¹, 3.1 km/s, 1.2 ps, 2.7%; branch 3 at q = (1/7, 1/5, 0), ×4, 42 cm⁻¹, 3.3 km/s, 0.98 ps, 2.7%. The modes nearest Γ also stand for the longer waves that the mesh misses, so their shares, and those of the lowest frequencies, depend on the mesh. The four-phonon rates are sampled at random, so the lifetime and share of a mode that is scattered mostly that way can be far off.", "It would be 25% higher without four-phonon scattering, the same with one isotope of each element, and the same by relaxation times, which treat every collision as resisting the flow. Tunnelling between modes gives 77% of it, or 0.50 W/(m K), which is left out of the shares of the heat above. Our own correction for the longest sound waves, which phono3py's mesh samples poorly, gives 5% of the conductivity. In grains of 100 nm, whose walls scatter every phonon, it is 0.65 W/(m K), or 100% as much. That includes 0.50 W/(m K) of tunnelling, which was calculated again with the walls' scattering added to the modes' widths. Of the heat in those grains, tunnelling aside, half is carried below 34 cm⁻¹ and nine tenths below 96, and the lowest three branches carry 77%. With tunnelling, the conductivity within such a grain is 0.97 W/(m K) along a, 0.45 along b and 0.43 along c. Tunnelling isn't calculated again for the mean values without four-phonon scattering and with one isotope of each element, but is held at 0.50 W/(m K).", "By the fitted force constants, the lowest optical mode at Γ is 58 cm⁻¹, with 53% of its kinetic energy on O (43% on O1 and 10% on O2) and 36% on N (14% on N2 and 12% on N3); and the lowest mode of the waves that double the cell, at q = (0, 1/2, 1/2), is 38 cm⁻¹, with 40% of its kinetic energy on K, 27% on O (16% on O2 and 11% on O1) and 26% on N (11% on N1). Under 40 cm⁻¹ the fit can be off by tens of cm⁻¹, and can hide a weak instability. A mode can be low because its atoms are heavy, so these shares needn't show which atom is held most loosely.", "At 300 K its phonons are strongly damped. Heat then also shifts their frequencies, which is left out, and can change the value by a third or more. The widths and the four-phonon share may be too high, and the conductivity too low, since the crystal has stiff bonds, with phonons up to 2249 cm⁻¹, and where such bonds swing, as in a molecular ion, this method can overstate four-phonon scattering.", "A separate calculation of its harmonic spectrum, by frozen waves, found no imaginary mode at its own wavevectors."]}, "run_times": {"this_property": ["Drawing of randomly displaced supercells: 3 s on 4 vCPUs (Intel Xeon).", "r²SCAN single point, 56 runs: from 14 s (84 atoms, 4 k-points) to 3.0 min (140 atoms, 4 k-points) on 4 vCPUs, summing to 41 min.", "r²SCAN single point, 3 runs (140 atoms, 4 k-points): 3 s each on one H100 GPU, summing to 9 s.", "r²SCAN single point, 15 runs: from 6 s (84 atoms, 4 k-points) to 39 s (140 atoms, 4 k-points) on 16 vCPUs, summing to 3.3 min.", "r²SCAN DFPT permittivity and Born charges with their ground state (28 atoms, 24 k-points, further k-points of its own for the field's response): 44 s on 16 vCPUs (Intel Xeon).", "phono3py and FourPhonon, phonon Boltzmann transport with three-phonon scattering and randomly sampled four-phonon processes, after a fit of force constants to given forces (28 atoms, 175 three-phonon q-points): 6.7 min on 16 vCPUs (AMD EPYC).", "Together these used 5.6 vCPU-hours and 9 s of an H100."]}}